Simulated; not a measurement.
{"formula": "Rb3Cd2SbO6", "space_group": "C2/m", "property": "electric field gradients and quadrupole couplings", "method": {"name": "r²SCAN", "program": "dft", "known_error": "In our tests on 74 crystals, 83 quadrupole couplings of various elements lay typically 10% from the measured ones, and within 25% four times in five, though small ones can be far off."}, "notes": ["The gradients are for atoms at rest. Vzz is the tensor's principal value of largest size. A coupling is the size of eQVzz/h, for the isotope's tabulated quadrupole moment Q (Stone, IAEA, INDC(NDS)-0833, 2021). A site's number counts its element's sites in the structure's order.", "Spin–orbit coupling is left out, which can move the gradients at and beside Sb. In our tests it moved some heavy elements' by next to nothing, and Bi's in Bi₂Se₃ by over half.", "The remaining notes are on the crystal's structure and ground state.", "The gap of an oxide of Zn, Cd, In or tetravalent Sn in r²SCAN is often half the real one."], "values": {"sites": {"Rb1": {"Vzz_1e21_V_per_m2": -16.6, "asymmetry": 0.01, "isotope": "87Rb", "quadrupole_coupling_size_MHz": 53.4, "highest_NQR_line_MHz": 26.7}, "Rb2": {"Vzz_1e21_V_per_m2": -14.4, "asymmetry": 0.11, "isotope": "87Rb", "quadrupole_coupling_size_MHz": 46.4, "highest_NQR_line_MHz": 23.3}, "Cd": {"Vzz_1e21_V_per_m2": 8.5, "asymmetry": 0.2}, "Sb": {"Vzz_1e21_V_per_m2": 2.52, "asymmetry": 0.06, "Vzz_axis": "at 55° to its shortest bond (to O)", "isotope": "121Sb", "quadrupole_coupling_size_MHz": 33.0, "highest_NQR_line_MHz": 9.91}, "O1": {"Vzz_1e21_V_per_m2": 7.27, "asymmetry": 0.15, "isotope": "17O", "quadrupole_coupling_size_MHz": 4.5, "highest_NQR_line_MHz": 1.34}, "O2": {"Vzz_1e21_V_per_m2": 7.3, "asymmetry": 0.24, "isotope": "17O", "quadrupole_coupling_size_MHz": 4.52, "highest_NQR_line_MHz": 1.34}}}, "structure": {"cell": {"a": 5.852, "b": 10.155, "c": 6.639, "beta": 106.82}, "sites": [["Rb", "2a", 0, 0, 0], ["Rb", "4g", 0, 0.3251, 0], ["Cd", "4h", 0, 0.166, 0.5], ["Sb", "2d", 0, 0.5, 0.5], ["O", "4i", 0.2711, 0, 0.6804], ["O", "8j", 0.2047, 0.355, 0.6744]], "relaxed_in": "r²SCAN", "starting_structure": "a calculated one from the Alexandria database"}, "ground_state": {"method": "r²SCAN", "program": "dft", "energy_above_hull_meV_per_atom": 6, "magnetic_order": "none"}, "notes_on_the_results": {"notes": ["By Löwdin's projections, Sb's p orbital along the axis of Vzz holds 0.63 electrons, and the two across it 0.62 each on average. These counts move charge from anions to cations, so they compare only between sites with like neighbours, and to about 0.03 electron. In our tests an imbalance of under 0.2 electron followed the gradient poorly."]}, "run_times": {"this_property": ["r²SCAN single point with electric field gradients (12 atoms, 245 k-points): 25 s on 4 vCPUs (Intel Xeon).", "r²SCAN single point (12 atoms, 245 k-points): 39 s on 4 vCPUs (Intel Xeon).", "Together these used 4.3 vCPU-minutes."]}}